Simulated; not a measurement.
{"property": "migration barrier, by several methods", "host": "SiO2", "host_structure": "α-quartz", "defect": "interstitial Cu", "charge": 1, "unpaired_electrons": 0, "definition": "The highest point of the lowest path that was found on which the guest can travel without end in at least one direction, counted from the defect's lowest form (a form is a relaxed local minimum), at a fixed charge and spin. As for diffusion in equilibrium, the path needn't pass through that form, though a guest that starts there has to get out of it first. The guest may take a host atom's site while that atom stays beside it (within 3.3 Å for the lowest form, unless the path has a lower one, and about 4.7 Å on the way, or 0.3 Å more in the larger cell). It leaves out the energy to form the defect, and any trapping at others. That path is r²SCAN's, for travel along [0 0 1]. A rough first look in r²SCAN tried the charges +2, +1 and 0. This one was taken as the lowest of those over part of the gap. It needn't be the stable one at a given Fermi level.", "in_every_method": "The structures are r²SCAN's, in fixed supercells on the host's r²SCAN lattice, and the other methods' values are at those. A method shares the doubts of those that it builds on. There is no zero-point, thermal or spin–orbit term, and the two functionals have no added dispersion term. The values are for supercells with no spin polarisation, and a state with opposite moments on two parts of the defect can be lower. A charged cell has a uniform background, and no correction, which would nearly cancel in a barrier.", "check_against_measurements": "The only measured barriers of interstitials in oxides were of H, Li and He in TiO₂, SnO₂ and In₂O₃. The methods agreed far better with each other than with those. The search can miss a lower form or path, which no later method would mend, and a measured barrier can include trapping or be along a harder direction.", "methods": [{"method": "r²SCAN", "program": "dft", "how": "Plane-wave PAW DFT, on the host's r²SCAN lattice, with the supercell fixed and all atoms free. Forms were relaxed from many starts and joined by climbing-image elastic bands, in r²SCAN at 420 eV, in 72 sites with one mean-value k-point. The search then went on from its low forms and hops in 243 sites with the Γ point. In all it took 55 relaxations and 11 bands in r²SCAN. r²SCAN's barrier is from single points on the deciding structures, at 520 eV with one mean-value k-point. Those runs were made earlier, and aren't among the times below.", "known_error": "It missed 5 measured barriers in oxides by 0.42 eV on average (at worst 1.16 too low).", "barrier_eV": 0.07}, {"method": "HSE06", "program": "dft", "how": "r²SCAN's value, plus the change from r²SCAN to HSE06 in self-consistent single points, in 72 sites at 520 eV with one mean-value k-point.", "known_error": "It missed 5 measured barriers in oxides by 0.44 eV on average (at worst 1.17 too low).", "barrier_eV": 0.02}, {"method": "RPA+ on r²SCAN's orbitals", "program": "dft", "how": "r²SCAN's value, plus the change from r²SCAN to exact exchange with random-phase correlation and a local short-range correction, evaluated once on r²SCAN's orbitals. That is for the whole cell of 72 sites at 500 eV, without the cores' correlation, at the one k-point (½, ½, 0).", "known_error": "It missed 5 measured barriers in oxides by 0.47 eV on average (at worst 1.16 too low). Another k-point moved its change by up to 0.24 eV in a test with a small gap, and by 0.03 or less in four others.", "barrier_eV": 0.05, "each_run_with_its_scf": ["7.1 minutes on 32 vCPUs, with 15 GiB", "7.6 minutes on 32 vCPUs, with 15 GiB"]}, {"method": "RPA+ on HSE06's orbitals", "program": "dft", "how": "HSE06's value, plus the change from HSE06 to exact exchange with random-phase correlation and a local short-range correction, evaluated once on HSE06's orbitals. That is for the whole cell of 72 sites at 500 eV, without the cores' correlation, at the one k-point (½, ½, 0).", "known_error": "It missed 5 measured barriers in oxides by 0.47 eV on average (at worst 1.16 too low). Other k-points moved its change by up to 0.05 eV in five hops in Si and Ge.", "barrier_eV": 0.04, "each_run_with_its_scf": ["8.5 minutes on 32 vCPUs, with 18 GiB", "10.3 minutes on 32 vCPUs, with 18 GiB"]}, {"method": "CCSD(T) embedded in RPA+", "program": "dft", "how": "The value in RPA+ on HSE06's orbitals, plus the change when coupled cluster with singles, doubles and perturbative triples replaces it for 50 electrons on and around 1 Cu and 4 O, in the same cell and at the same k-point. It keeps about 8 to 11 virtual natural orbitals for each occupied one, with an MP2 correction for more. The rest of the crystal stays in RPA+.", "known_error": "It missed 5 measured barriers in oxides by 0.46 eV on average (at worst 1.13 too low). A larger region or more virtual orbitals moved it by up to 0.03 eV in five simple closed-shell hops.", "doubts": ["Some of these results are doubtful; see the notes after them."], "barrier_eV": 0.01, "each_run_with_its_scf_and_rpa": ["22.8 minutes on 32 vCPUs, with 25 GiB", "21.4 minutes on 32 vCPUs, with 25 GiB"], "notes_on_the_results": {"doubts": ["In this method r²SCAN's two structures are level within 0.03 eV, so they probably aren't its own minimum and saddle, and its own barrier may be higher."]}}], "warnings_in_those_runs": {"correlation_precision": "With these settings, the correlated method runs partly below double precision."}, "structures": {"about": "r²SCAN's places in the smaller cell, in Å, of the atoms near the change, at the minimum and then at the saddle, where like atoms are paired by nearness. The saddle needn't lie beside the minimum, so the arrows needn't show a single hop, and an atom's periodic image may be nearer to the guest than the place that is shown. A star marks CCSD(T)'s region.", "unit_cell_ang": [[4.921, 0.0, 0.0], [-2.46, 4.262, 0.0], [0.0, 0.0, 5.416]], "supercell_ang": [[9.842, 0.0, 0.0], [-4.921, 8.523, 0.0], [0.0, 0.0, 10.833]], "atoms": ["Cu* 0.00 0.00 0.00 → 0.22 -0.19 0.90", "O* 1.67 0.88 -0.22 → 1.61 0.93 -0.22", "O* -1.60 -1.01 0.21 → -1.56 -1.05 0.26", "O* 0.40 -2.05 1.51 → 0.36 -2.16 1.54", "O* 0.54 1.54 2.05 → 0.48 1.58 2.02", "O 1.58 -1.37 -1.52 → 1.48 -1.37 -1.49", "O -1.60 0.30 -2.06 → -1.47 0.29 -2.00", "Si -1.06 -2.41 0.92 → -1.12 -2.50 0.90", "Si 1.58 2.09 0.94 → 1.56 2.14 0.90", "Si -2.60 -0.33 -0.94 → -2.48 -0.34 -0.91", "Si 2.62 -0.29 -0.92 → 2.51 -0.27 -0.92", "Si -0.96 1.71 2.70 → -1.00 1.76 2.72", "O -1.44 0.29 3.31 → -1.44 0.32 3.29", "O -0.89 2.75 -1.49 → -0.88 2.78 -1.50", "O -1.94 2.15 1.49 → -1.99 2.24 1.54", "Si 1.43 -2.54 2.68 → 1.44 -2.60 2.71"]}, "run_times": ["r²SCAN single point, in the DFT code, 2 runs (73 atoms): 7 to 8 s each on 16 vCPUs (AMD EPYC).", "HSE06 single point, in the DFT code, 2 runs (73 atoms): 26 s each on 16 vCPUs (AMD EPYC).", "RPA+ single point on r²SCAN's orbitals, in the DFT code, 2 runs (73 atoms): 427 to 457 s each on 32 vCPUs (AMD EPYC).", "RPA+ single point on HSE06's orbitals, in the DFT code, 2 runs (73 atoms): 513 to 621 s each on 32 vCPUs (AMD EPYC).", "CCSD(T) within RPA+ single point on HSE06's orbitals, in the DFT code, 2 runs (73 atoms): 1,282 to 1,368 s each on 32 vCPUs (AMD EPYC)."]}